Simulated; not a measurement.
{"formula": "WO3", "space_group": "P-42_1m", "property": "point defect", "of": {"defect": "interstitial Li"}, "method": {"name": "DD-RSH-CAM supercell at one k-point, with the atoms held where r²SCAN left them after a search in PBEsol, and corrected for its size", "program": "VASP 6.6.1, with our DFT code for the band gap and the permittivities, and pydefect 0.10.1 for the correction", "known_error": "This sort of defect wasn't checked systematically, but donors' levels deeper than 0.1 eV were 0.4 eV from measured ones on average, and anion vacancies' 0.2 eV."}, "notes": ["Charges from +1 to −1 were calculated, in a supercell of 64 atoms whose images lie 10.7 Å apart. There, at one mean-value k-point, away from Γ, VASP relaxed seven defect structures with PBEsol, and then, with r²SCAN, the best at each charge that the defect held. A relaxation stops, often at its first step in the second functional, once it is predicted to gain under 4 meV more in the first or 8 meV in the second, and that gain is counted. One that runs out of steps may have up to 50 meV left. The size correction (after Kumagai and Oba) uses a static permittivity of 11 to 32 by axis.", "Only its likeliest places were calculated, so a lower one may have been missed.", "The remaining notes are on the crystal's structure and ground state.", "The gap in r²SCAN is typically 20 to 30% too narrow, by our tests."], "caution": "Some of these results are doubtful; see the notes after them.", "structure": {"cell": {"a": 7.563, "c": 3.901}, "sites": [["W", "4e", 0.2309, 0.7309, 0.0599], ["O", "4e", 0.2437, 0.7437, 0.5093], ["O", "8f", 0.0057, 0.2509, 0.005]], "relaxed_in": "r²SCAN", "starting_structure": "a calculated one from the Materials Project"}, "values": {"stable_charges": null, "transition_levels": null}, "ground_state": {"method": "r²SCAN", "program": "our DFT code", "energy_above_hull_meV_per_atom": 0, "magnetic_order": "none"}, "notes_on_the_results": {"notes": ["The perfect crystal gains by a distortion that a defect or a carrier set off in another calculation, so it is probably unstable at 0 K, and these numbers are for the undistorted form.", "VASP then ran DD-RSH-CAM on two of the defect's structures and on the perfect cell, with the atoms held. Those are the states that were stable in r²SCAN or might become so, and the hybrid hasn't tested any other charge. The valence-band top is the perfect cell's highest level, moved by r²SCAN's step from its k-point to the true top, and the gap of 3.4 eV is DD-RSH-CAM's by our DFT code. These values leave out spin–orbit coupling, which narrows the ground state's gap by 0.07 eV. DD-RSH-CAM's share of exact exchange falls from 100% at short range to 19% at long range, which is the inverse of the crystal's electronic permittivity, and is half way between at 0.4 Å. Where a band edge is made of d levels whose shell isn't full, DD-RSH-CAM's gap can be far too wide: by 1 to 3 eV in the monoxides from MnO to NiO (Liu et al., 2020, J. Phys.: Condens. Matter 32, 015502). In our tests it is 0.7 eV too wide in TiO₂, whose shell is empty, and in LiCoO₂, whose cobalt has no moment, it is 6.5 eV where HSE06 gives 4.2.", "Its levels in DD-RSH-CAM aren't settled, since at a charge of 0 a carrier has a wide orbital, which in so small a cell gains up to 0.4 eV too much by exchange with itself.", "Counting from the valence-band top, the study from r²SCAN's energies, in HSE06's gap of 2.5 eV, has (+1/0) shallow, about 0.011 eV from the conduction-band bottom by a hydrogen-like model.", "These further numbers aren't settled. By DD-RSH-CAM's own states, at +1 and 0, (+1/0) lies 0.02 eV below the conduction-band bottom. The energy of so spread an electron depends on the cell. At its one k-point, the perfect crystal's lowest empty level lies 0.29 eV above the conduction-band bottom, and the electron gains up to 0.36 eV by exchange with itself.", "Another form of this crystal is 4 meV per atom lower, so this one may be unstable to a distortion that this supercell can't hold."]}, "run_times": {"this_property": ["Our DFT code, r²SCAN DFPT permittivity and Born charges with their ground state (16 atoms, 72 k-points, further k-points of its own for the field's response): 33 s on 16 vCPUs (AMD EPYC).", "Our DFT code, RPA@r²SCAN dielectric matrix at one q-point with its ground state (16 atoms, 2 k-points, 931 empty bands, 150 eV screening cutoff): 13 s on 16 vCPUs (AMD EPYC).", "Our DFT code, DD-RSH-CAM single point (16 atoms, 54 k-points): 43 s on 16 vCPUs (AMD EPYC).", "Our DFT code, DD-RSH-CAM's screened stand-in single point with band energies (16 atoms, 54 k-points, bands at 1 k-point): 48 s on 16 vCPUs (AMD EPYC).", "Our DFT code, r²SCAN single point (16 atoms, 54 k-points): 10 s on 4 vCPUs (AMD EPYC).", "Our DFT code, HSE06 single point with band energies (16 atoms, 54 k-points, bands at 1 k-point): 31 s on 16 vCPUs (AMD EPYC).", "Our DFT code, r²SCAN single point with band energies (16 atoms, 108 k-points, bands at 4 k-points): 14 s on 4 vCPUs (AMD EPYC).", "Our DFT code, r²SCAN DFPT Γ-point phonons, permittivity and Born charges with their ground state (16 atoms, 72 k-points, further k-points of its own for the field's response): 56 s on 16 vCPUs (AMD EPYC).", "pydefect, finite-size charge corrections, 10 runs: 1 to 4 s each on 4 vCPUs (AMD EPYC), summing to 22 s.", "Its runs, timed or not, include those on the perfect crystal, and the semilocal search for the defect's structures."]}}